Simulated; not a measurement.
{"material": "amorphous Al₂Zr₂O₇ on 4H-SiC", "family": "amorphous insulators on GaN and silicon carbide", "design": {"channel": "4H-SiC", "host": "Al", "guest": "Zr", "share": 0.5, "nitrogen": 0}, "what": "one periodic stack of amorphous Al₂Zr₂O₇ and 4H-SiC(0001), with two interfaces", "formula": "Al18Zr18C120H24O75Si120", "method": "Quenched from the melt with the learned potential PET-MAD, and partly relaxed in r²SCAN with the channel's inner planes held. The barriers use this stack's line-up, HSE06 edges for the channel, and dielectric-dependent PBE0 edges for the vibrating glass. The channel is two mirrored halves, whose backs are capped with hydrogen and face each other across a gap.", "check_against_measurements": {"summary": "Barriers for holes were compared with 18 photoemission values from three groups, mostly of simple oxides on GaN. A change of insulator within one group's values was 0.63 eV off, against 1.03 eV for predicting no change, but among the metal oxides alone it was hardly better than predicting no change. Barriers for electrons failed the same check (1.6 eV off, no better than no change), and oxynitrides, the interface's own dipole and the other properties are unchecked.", "properties": {"barrier for holes": {"bar": "missed, with an error in a change of 0.63 eV, where 0.5 was allowed and predicting no change gives 1.03", "least_change_taken_as_resolved": "0.65 eV"}}, "failed": {"barrier for electrons": "an error in a change of 1.63 eV, against a bar of 0.50 and 1.60 for predicting no change"}}, "known_limit": "Against 12 measured cases on GaN and SiC, ten of this method's conduction edges were within about 0.8 eV, as often high as low. MgO's was about 3 eV too low, and that of an oxide of Al and Ti 1.5 eV too high. So a change in the barrier for electrons between insulators was no better than predicting none.", "caveats": ["By our own rule, a cell is partly crystallised if its cations' strongest Bragg peak is over half a perfect crystal's. Glassy ones have 0.15 to 0.4 of it, and some lie between.", "The hybrid's gaps of these glasses can miss those of real films by about 2 eV either way. Silica's is 9.9 eV against a measured 8.9 (Afanas'ev and Stesmans, 2000), and MgO's barriers on GaN are 2.3 eV for holes and 0.1 for electrons, against a measured 1.2 and 2.8 (Supardan and colleagues, 2019)."], "against_photoemission": "This very pair wasn't compared. In the check's Al₂O₃ on 4H-SiC, the insulator's conduction edge over the channel's valence edge is 0.82 eV below one group's measured value, and the barrier for holes is 0.71 eV above one group's measured value. In the check's Al₂Hf₂O₇ on 4H-SiC, the insulator's conduction edge over the channel's valence edge is 0.24 eV below one group's measured value, and the barrier for holes is 1.01 eV above one group's measured value. This design may miss by another amount.", "quench_ps": 13.8, "partly_crystallised": false, "strongest_bragg_peak_of_the_cations": 0.262, "barriers_ev": {"electrons": 0.603, "holes": 2.593}, "r2scan_gap_at_one_k_point_ev": 2.356, "largest_force_left_ev_angstrom": 0.121, "structure_from_learned_potential": {"lattice_angstrom": [[9.228, 5.328, 0.0], [-9.228, 5.328, 0.0], [0.0, 0.0, 43.069]], "sites_fractional": [["Si", 0.0023, 0.5053, 0.6367], ["Si", 0.1689, 0.8388, 0.6371], ["Si", 0.9995, 0.0008, 0.6362], ["Si", 0.1646, 0.3337, 0.6356], ["Si", 0.3322, 0.6694, 0.6355], ["Si", 0.3319, 0.1672, 0.6351], ["Si", 0.4975, 0.4972, 0.6363], ["Si", 0.6622, 0.8307, 0.6362], ["Si", 0.4999, 0.0063, 0.6373], ["Si", 0.6687, 0.3367, 0.6359], ["Si", 0.8337, 0.6677, 0.6361], ["Si", 0.8318, 0.1707, 0.6368], ["C", 0.1665, 0.6711, 0.6218], ["C", 0.3326, 0.0017, 0.6214], ["C", 0.1654, 0.1671, 0.6213], ["C", 0.3333, 0.5015, 0.6218], ["C", 0.4994, 0.8375, 0.6222], ["C", 0.4997, 0.3335, 0.6216], ["C", 0.6653, 0.6648, 0.622], ["C", 0.8314, 0.001, 0.6229], ["C", 0.6663, 0.1692, 0.6217], ["C", 0.8351, 0.5028, 0.6215], ["C", 0.0003, 0.8342, 0.622], ["C", 0.9993, 0.3366, 0.622], ["Si", 0.1663, 0.6676, 0.5779], ["Si", 0.333, 0.9999, 0.5778], ["Si", 0.1663, 0.1665, 0.5777], ["Si", 0.3335, 0.5003, 0.5779], ["Si", 0.4999, 0.8345, 0.5781], ["Si", 0.5, 0.3334, 0.5777], ["Si", 0.6664, 0.666, 0.5779], ["Si", 0.8329, 0.0002, 0.5784], ["Si", 0.6665, 0.1669, 0.578], ["Si", 0.8339, 0.5005, 0.5778], ["Si", 0.0002, 0.8332, 0.578], ["Si", 0.9996, 0.334, 0.578], ["C", 0.1667, 0.5, 0.5633], ["C", 0.3333, 0.8333, 0.5633], ["C", 0.1667, 1.0, 0.5633], ["C", 0.3333, 0.3333, 0.5633], ["C", 0.5, 0.6667, 0.5633], ["C", 0.5, 0.1667, 0.5633], ["C", 0.6667, 0.5, 0.5633], ["C", 0.8333, 0.8333, 0.5633], ["C", 0.6667, 1.0, 0.5633], ["C", 0.8333, 0.3333, 0.5633], ["C", 0.0, 0.6667, 0.5633], ["C", 0.0, 0.1667, 0.5633], ["Si", 0.1667, 0.5, 0.5194], ["Si", 0.3333, 0.8333, 0.5194], ["Si", 0.1667, 1.0, 0.5194], ["Si", 0.3333, 0.3333, 0.5194], ["Si", 0.5, 0.6667, 0.5194], ["Si", 0.5, 0.1667, 0.5194], ["Si", 0.6667, 0.5, 0.5194], ["Si", 0.8333, 0.8333, 0.5194], ["Si", 0.6667, 1.0, 0.5194], ["Si", 0.8333, 0.3333, 0.5194], ["Si", 0.0, 0.6667, 0.5194], ["Si", 0.0, 0.1667, 0.5194], ["C", 0.1667, 0.6667, 0.5047], ["C", 0.3333, 0.0, 0.5047], ["C", 0.1667, 0.1667, 0.5047], ["C", 0.3333, 0.5, 0.5047], ["C", 0.5, 0.8333, 0.5047], ["C", 0.5, 0.3333, 0.5047], ["C", 0.6667, 0.6667, 0.5047], ["C", 0.8333, 0.0, 0.5047], ["C", 0.6667, 0.1667, 0.5047], ["C", 0.8333, 0.5, 0.5047], ["C", 0.0, 0.8333, 0.5047], ["C", 0.0, 0.3333, 0.5047], ["Si", 0.1667, 0.6667, 0.4609], ["Si", 0.3333, 0.0, 0.4609], ["Si", 0.1667, 0.1667, 0.4609], ["Si", 0.3333, 0.5, 0.4609], ["Si", 0.5, 0.8333, 0.4609], ["Si", 0.5, 0.3333, 0.4609], ["Si", 0.6667, 0.6667, 0.4609], ["Si", 0.8333, 0.0, 0.4609], ["Si", 0.6667, 0.1667, 0.4609], ["Si", 0.8333, 0.5, 0.4609], ["Si", 0.0, 0.8333, 0.4609], ["Si", 0.0, 0.3333, 0.4609], ["C", 1.0, 0.5, 0.4464], ["C", 0.1667, 0.8333, 0.4464], ["C", 0.0, 0.0, 0.4464], ["C", 0.1667, 0.3333, 0.4464], ["C", 0.3333, 0.6667, 0.4464], ["C", 0.3333, 0.1667, 0.4464], ["C", 0.5, 0.5, 0.4464], ["C", 0.6667, 0.8333, 0.4464], ["C", 0.5, 1.0, 0.4464], ["C", 0.6667, 0.3333, 0.4464], ["C", 0.8333, 0.6667, 0.4464], ["C", 0.8333, 0.1667, 0.4464], ["Si", 1.0, 0.5, 0.4024], ["Si", 0.1667, 0.8333, 0.4024], ["Si", 0.0, 0.0, 0.4024], ["Si", 0.1667, 0.3333, 0.4024], ["Si", 0.3333, 0.6667, 0.4024], ["Si", 0.3333, 0.1667, 0.4024], ["Si", 0.5, 0.5, 0.4024], ["Si", 0.6667, 0.8333, 0.4024], ["Si", 0.5, 1.0, 0.4024], ["Si", 0.6667, 0.3333, 0.4024], ["Si", 0.8333, 0.6667, 0.4024], ["Si", 0.8333, 0.1667, 0.4024], ["C", 0.1667, 0.6667, 0.3878], ["C", 0.3333, 0.0, 0.3878], ["C", 0.1667, 0.1667, 0.3878], ["C", 0.3333, 0.5, 0.3878], ["C", 0.5, 0.8333, 0.3878], ["C", 0.5, 0.3333, 0.3878], ["C", 0.6667, 0.6667, 0.3878], ["C", 0.8333, 0.0, 0.3878], ["C", 0.6667, 0.1667, 0.3878], ["C", 0.8333, 0.5, 0.3878], ["C", 0.0, 0.8333, 0.3878], ["C", 0.0, 0.3333, 0.3878], ["H", 0.1667, 0.6667, 0.363], ["H", 0.3333, 0.0, 0.363], ["H", 0.1667, 0.1667, 0.363], ["H", 0.3333, 0.5, 0.363], ["H", 0.5, 0.8333, 0.363], ["H", 0.5, 0.3333, 0.363], ["H", 0.6667, 0.6667, 0.363], ["H", 0.8333, 0.0, 0.363], ["H", 0.6667, 0.1667, 0.363], ["H", 0.8333, 0.5, 0.363], ["H", 0.0, 0.8333, 0.363], ["H", 0.0, 0.3333, 0.363], ["Si", 0.9969, 0.5004, 0.9999], ["Si", 0.1639, 0.8332, 0.9983], ["Si", 0.9948, 0.9996, 0.9992], ["Si", 0.1651, 0.3309, 0.0009], ["Si", 0.3271, 0.6623, 0.999], ["Si", 0.3337, 0.1661, 0.0004], ["Si", 0.4954, 0.499, 0.0005], ["Si", 0.6651, 0.8355, 0.9998], ["Si", 0.4985, 0.0035, 0.9981], ["Si", 0.6686, 0.3339, 0.9977], ["Si", 0.8263, 0.6627, 0.9983], ["Si", 0.8324, 0.1674, 0.0011], ["C", 0.1636, 0.6668, 0.0143], ["C", 0.3313, 0.9988, 0.0141], ["C", 0.1643, 0.1641, 0.0144], ["C", 0.3298, 0.4982, 0.0153], ["C", 0.4961, 0.8332, 0.0125], ["C", 0.5017, 0.3336, 0.0136], ["C", 0.6639, 0.6676, 0.0143], ["C", 0.8311, 0.9998, 0.015], ["C", 0.6652, 0.1681, 0.0142], ["C", 0.8306, 0.4995, 0.0137], ["C", 0.9948, 0.8318, 0.0128], ["C", 0.9996, 0.3344, 0.0148], ["Si", 0.1662, 0.6669, 0.0581], ["Si", 0.333, 0.9995, 0.058], ["Si", 0.1661, 0.166, 0.0584], ["Si", 0.3326, 0.4998, 0.0586], ["Si", 0.499, 0.8333, 0.0576], ["Si", 0.5009, 0.3333, 0.058], ["Si", 0.6666, 0.6672, 0.0582], ["Si", 0.833, 0.9996, 0.0586], ["Si", 0.6661, 0.1672, 0.0581], ["Si", 0.8327, 0.4998, 0.058], ["Si", 0.9989, 0.8329, 0.0575], ["Si", 0.0002, 0.3339, 0.0586], ["C", 0.1667, 0.5, 0.073], ["C", 0.3333, 0.8333, 0.073], ["C", 0.1667, 1.0, 0.073], ["C", 0.3333, 0.3333, 0.073], ["C", 0.5, 0.6667, 0.073], ["C", 0.5, 0.1667, 0.073], ["C", 0.6667, 0.5, 0.073], ["C", 0.8333, 0.8333, 0.073], ["C", 0.6667, 1.0, 0.073], ["C", 0.8333, 0.3333, 0.073], ["C", 0.0, 0.6667, 0.073], ["C", 0.0, 0.1667, 0.073], ["Si", 0.1667, 0.5, 0.1169], ["Si", 0.3333, 0.8333, 0.1169], ["Si", 0.1667, 1.0, 0.1169], ["Si", 0.3333, 0.3333, 0.1169], ["Si", 0.5, 0.6667, 0.1169], ["Si", 0.5, 0.1667, 0.1169], ["Si", 0.6667, 0.5, 0.1169], ["Si", 0.8333, 0.8333, 0.1169], ["Si", 0.6667, 1.0, 0.1169], ["Si", 0.8333, 0.3333, 0.1169], ["Si", 0.0, 0.6667, 0.1169], ["Si", 0.0, 0.1667, 0.1169], ["C", 0.1667, 0.6667, 0.1316], ["C", 0.3333, 0.0, 0.1316], ["C", 0.1667, 0.1667, 0.1316], ["C", 0.3333, 0.5, 0.1316], ["C", 0.5, 0.8333, 0.1316], ["C", 0.5, 0.3333, 0.1316], ["C", 0.6667, 0.6667, 0.1316], ["C", 0.8333, 0.0, 0.1316], ["C", 0.6667, 0.1667, 0.1316], ["C", 0.8333, 0.5, 0.1316], ["C", 0.0, 0.8333, 0.1316], ["C", 0.0, 0.3333, 0.1316], ["Si", 0.1667, 0.6667, 0.1754], ["Si", 0.3333, 0.0, 0.1754], ["Si", 0.1667, 0.1667, 0.1754], ["Si", 0.3333, 0.5, 0.1754], ["Si", 0.5, 0.8333, 0.1754], ["Si", 0.5, 0.3333, 0.1754], ["Si", 0.6667, 0.6667, 0.1754], ["Si", 0.8333, 0.0, 0.1754], ["Si", 0.6667, 0.1667, 0.1754], ["Si", 0.8333, 0.5, 0.1754], ["Si", 0.0, 0.8333, 0.1754], ["Si", 0.0, 0.3333, 0.1754], ["C", 1.0, 0.5, 0.1899], ["C", 0.1667, 0.8333, 0.1899], ["C", 0.0, 0.0, 0.1899], ["C", 0.1667, 0.3333, 0.1899], ["C", 0.3333, 0.6667, 0.1899], ["C", 0.3333, 0.1667, 0.1899], ["C", 0.5, 0.5, 0.1899], ["C", 0.6667, 0.8333, 0.1899], ["C", 0.5, 1.0, 0.1899], ["C", 0.6667, 0.3333, 0.1899], ["C", 0.8333, 0.6667, 0.1899], ["C", 0.8333, 0.1667, 0.1899], ["Si", 1.0, 0.5, 0.2338], ["Si", 0.1667, 0.8333, 0.2338], ["Si", 0.0, 0.0, 0.2338], ["Si", 0.1667, 0.3333, 0.2338], ["Si", 0.3333, 0.6667, 0.2338], ["Si", 0.3333, 0.1667, 0.2338], ["Si", 0.5, 0.5, 0.2338], ["Si", 0.6667, 0.8333, 0.2338], ["Si", 0.5, 1.0, 0.2338], ["Si", 0.6667, 0.3333, 0.2338], ["Si", 0.8333, 0.6667, 0.2338], ["Si", 0.8333, 0.1667, 0.2338], ["C", 0.1667, 0.6667, 0.2485], ["C", 0.3333, 0.0, 0.2485], ["C", 0.1667, 0.1667, 0.2485], ["C", 0.3333, 0.5, 0.2485], ["C", 0.5, 0.8333, 0.2485], ["C", 0.5, 0.3333, 0.2485], ["C", 0.6667, 0.6667, 0.2485], ["C", 0.8333, 0.0, 0.2485], ["C", 0.6667, 0.1667, 0.2485], ["C", 0.8333, 0.5, 0.2485], ["C", 0.0, 0.8333, 0.2485], ["C", 0.0, 0.3333, 0.2485], ["H", 0.1667, 0.6667, 0.2733], ["H", 0.3333, 0.0, 0.2733], ["H", 0.1667, 0.1667, 0.2733], ["H", 0.3333, 0.5, 0.2733], ["H", 0.5, 0.8333, 0.2733], ["H", 0.5, 0.3333, 0.2733], ["H", 0.6667, 0.6667, 0.2733], ["H", 0.8333, 0.0, 0.2733], ["H", 0.6667, 0.1667, 0.2733], ["H", 0.8333, 0.5, 0.2733], ["H", 0.0, 0.8333, 0.2733], ["H", 0.0, 0.3333, 0.2733], ["O", 0.8314, 0.1835, 0.6743], ["O", 0.5066, 0.0254, 0.9606], ["Al", 0.7705, 0.1473, 0.7121], ["Zr", 0.504, 0.3695, 0.8797], ["Al", 0.9086, 0.7527, 0.8146], ["O", 0.9684, 0.6676, 0.911], ["Zr", 0.811, 0.9659, 0.7603], ["O", 0.9909, 0.0152, 0.9605], ["Zr", 0.1163, 0.5755, 0.8111], ["Al", 0.1424, 0.8131, 0.9216], ["Al", 0.7833, 0.2871, 0.7737], ["Zr", 0.201, 0.6654, 0.7082], ["O", 0.0097, 0.1525, 0.9039], ["O", 0.4414, 0.7023, 0.7317], ["O", 0.1354, 0.4575, 0.9076], ["O", 0.141, 0.4592, 0.7247], ["O", 0.5432, 0.217, 0.899], ["Al", 0.713, 0.2346, 0.8771], ["O", 0.6438, 0.9988, 0.732], ["O", 0.8974, 0.43, 0.7994], ["O", 0.3548, 0.2521, 0.8379], ["O", 0.4889, 0.5042, 0.9631], ["O", 0.7693, 0.8379, 0.9055], ["O", 0.4349, 0.9581, 0.7847], ["Zr", 0.8411, 0.1099, 0.8307], ["O", 0.1635, 0.3257, 0.6728], ["O", 0.7454, 0.5863, 0.7942], ["O", 0.2288, 0.4145, 0.8559], ["O", 0.0023, 0.9898, 0.674], ["O", 0.6248, 0.299, 0.7862], ["O", 0.8229, 0.408, 0.8975], ["O", 0.6836, 0.3354, 0.9579], ["O", 0.444, 0.4672, 0.7308], ["O", 0.4148, 0.1923, 0.7274], ["Al", 0.9448, 0.5678, 0.877], ["O", 0.7939, 0.3096, 0.7325], ["O", 0.925, 0.1432, 0.7273], ["Al", 0.0724, 0.3143, 0.8802], ["O", 0.2959, 0.25, 0.8955], ["O", 0.2101, 0.2455, 0.7251], ["O", 0.802, 0.6378, 0.9605], ["O", 0.7237, 0.9081, 0.8452], ["O", 0.9585, 0.8672, 0.8507], ["O", 0.4887, 0.4812, 0.6751], ["Al", 0.2324, 0.3162, 0.8215], ["O", 0.4951, 0.0253, 0.6747], ["Zr", 0.18, 0.152, 0.934], ["Zr", 0.55, 0.7318, 0.8208], ["O", 0.1618, 0.8368, 0.9612], ["O", 0.9964, 0.4941, 0.9614], ["Zr", 0.2214, 0.8742, 0.7697], ["O", 0.6559, 0.5159, 0.9097], ["O", 0.3315, 0.1705, 0.9625], ["O", 0.6326, 0.6405, 0.8497], ["O", 0.8883, 0.888, 0.7911], ["O", 0.6129, 0.8542, 0.7805], ["O", 0.6755, 0.8437, 0.961], ["Al", 0.7577, 0.4562, 0.8188], ["O", 0.3182, 0.3165, 0.78], ["O", 0.7989, 0.8211, 0.7261], ["Zr", 0.9886, 0.849, 0.7057], ["O", 0.1798, 0.8556, 0.6765], ["Zr", 0.5954, 0.6665, 0.7084], ["Al", 0.2623, 0.1589, 0.7542], ["O", 0.2792, 0.0684, 0.7879], ["Zr", 0.4601, 0.1192, 0.8205], ["Al", 0.4886, 0.8758, 0.7532], ["Zr", 0.8262, 0.4878, 0.7049], ["Al", 0.7806, 0.7994, 0.8668], ["Zr", 0.2941, 0.6334, 0.8809], ["O", 0.0075, 0.5223, 0.6752], ["O", 0.3356, 0.1674, 0.6737], ["Al", 0.081, 0.2794, 0.709], ["O", 0.3364, 0.8856, 0.7268], ["O", 0.6269, 0.3375, 0.8462], ["Al", 0.377, 0.3154, 0.7017], ["O", 0.832, 0.1624, 0.9636], ["O", 0.0174, 0.6765, 0.7238], ["O", 0.1354, 0.9723, 0.7383], ["O", 0.902, 0.2675, 0.8618], ["O", 0.1612, 0.3297, 0.9619], ["O", 0.2644, 0.7747, 0.9024], ["O", 0.0642, 0.744, 0.7996], ["Zr", 0.1663, 0.0526, 0.8619], ["O", 0.0634, 0.1553, 0.8343], ["O", 0.4864, 0.5754, 0.7879], ["Zr", 0.5671, 0.4521, 0.7687], ["Zr", 0.2974, 0.4987, 0.7589], ["O", 0.6948, 0.5351, 0.7297], ["Al", 0.5994, 0.1659, 0.9346], ["Zr", 0.8206, 0.0293, 0.9299], ["O", 0.2955, 0.9848, 0.847], ["Zr", 0.6061, 0.6553, 0.9321], ["O", 0.304, 0.6355, 0.9616], ["O", 0.2399, 0.6716, 0.7694], ["O", 0.146, 0.9745, 0.9069], ["O", 0.1627, 0.4183, 0.7972], ["O", 0.6839, 0.3555, 0.6736], ["O", 0.8204, 0.1495, 0.7855], ["Al", 0.148, 0.483, 0.9472], ["O", 0.459, 0.6193, 0.9007], ["O", 0.643, 0.1163, 0.8406], ["O", 0.3579, 0.697, 0.8338], ["O", 0.093, 0.5781, 0.8568], ["Al", 0.81, 0.512, 0.932], ["O", 0.3193, 0.6686, 0.673], ["O", 0.642, 0.8018, 0.6734], ["Al", 0.3684, 0.0367, 0.6993], ["O", 0.8691, 0.5998, 0.8437], ["O", 0.8382, 0.6684, 0.6752], ["O", 0.7041, 0.1126, 0.9091]]}, "structure_after_r2scan": {"lattice_angstrom": [[9.228, 5.328, 0.0], [-9.228, 5.328, 0.0], [0.0, 0.0, 43.069]], "sites_fractional": [["Si", 0.0043, 0.5035, 0.6366], ["Si", 0.1715, 0.8388, 0.6371], ["Si", 0.0008, 0.9998, 0.6366], ["Si", 0.1657, 0.3321, 0.6358], ["Si", 0.334, 0.6682, 0.6357], ["Si", 0.3337, 0.1666, 0.6352], ["Si", 0.4987, 0.4961, 0.6363], ["Si", 0.6635, 0.8297, 0.6366], ["Si", 0.5017, 0.005, 0.6373], ["Si", 0.6697, 0.3353, 0.6362], ["Si", 0.8349, 0.6665, 0.6365], ["Si", 0.833, 0.1691, 0.637], ["C", 0.1683, 0.6703, 0.622], ["C", 0.3345, 0.0014, 0.6215], ["C", 0.1667, 0.1661, 0.6215], ["C", 0.3341, 0.5003, 0.6221], ["C", 0.5007, 0.8362, 0.6223], ["C", 0.5012, 0.3328, 0.6217], ["C", 0.6667, 0.6641, 0.6223], ["C", 0.8326, 0.9998, 0.6232], ["C", 0.6678, 0.1683, 0.6218], ["C", 0.8364, 0.5018, 0.6219], ["C", 0.0016, 0.8333, 0.6224], ["C", 0.0005, 0.335, 0.6221], ["Si", 0.1666, 0.6675, 0.578], ["Si", 0.3333, 0.9998, 0.5778], ["Si", 0.1664, 0.1662, 0.5778], ["Si", 0.3336, 0.5, 0.578], ["Si", 0.5002, 0.8343, 0.5782], ["Si", 0.5003, 0.3331, 0.5778], ["Si", 0.6666, 0.6658, 0.5781], ["Si", 0.833, 1.0, 0.5785], ["Si", 0.6667, 0.1668, 0.5781], ["Si", 0.834, 0.5003, 0.5779], ["Si", 0.0004, 0.833, 0.5781], ["Si", 0.9998, 0.3337, 0.5781], ["C", 0.1667, 0.5, 0.5633], ["C", 0.3333, 0.8333, 0.5633], ["C", 0.1667, 1.0, 0.5633], ["C", 0.3333, 0.3333, 0.5633], ["C", 0.5, 0.6667, 0.5633], ["C", 0.5, 0.1667, 0.5633], ["C", 0.6667, 0.5, 0.5633], ["C", 0.8333, 0.8333, 0.5633], ["C", 0.6667, 1.0, 0.5633], ["C", 0.8333, 0.3333, 0.5633], ["C", 0.0, 0.6667, 0.5633], ["C", 0.0, 0.1667, 0.5633], ["Si", 0.1667, 0.5, 0.5194], ["Si", 0.3333, 0.8333, 0.5194], ["Si", 0.1667, 1.0, 0.5194], ["Si", 0.3333, 0.3333, 0.5194], ["Si", 0.5, 0.6667, 0.5194], ["Si", 0.5, 0.1667, 0.5194], ["Si", 0.6667, 0.5, 0.5194], ["Si", 0.8333, 0.8333, 0.5194], ["Si", 0.6667, 1.0, 0.5194], ["Si", 0.8333, 0.3333, 0.5194], ["Si", 0.0, 0.6667, 0.5194], ["Si", 0.0, 0.1667, 0.5194], ["C", 0.1667, 0.6667, 0.5047], ["C", 0.3333, 0.0, 0.5047], ["C", 0.1667, 0.1667, 0.5047], ["C", 0.3333, 0.5, 0.5047], ["C", 0.5, 0.8333, 0.5047], ["C", 0.5, 0.3333, 0.5047], ["C", 0.6667, 0.6667, 0.5047], ["C", 0.8333, 0.0, 0.5047], ["C", 0.6667, 0.1667, 0.5047], ["C", 0.8333, 0.5, 0.5047], ["C", 0.0, 0.8333, 0.5047], ["C", 0.0, 0.3333, 0.5047], ["Si", 0.1667, 0.6667, 0.4609], ["Si", 0.3333, 0.0, 0.4609], ["Si", 0.1667, 0.1667, 0.4609], ["Si", 0.3333, 0.5, 0.4609], ["Si", 0.5, 0.8333, 0.4609], ["Si", 0.5, 0.3333, 0.4609], ["Si", 0.6667, 0.6667, 0.4609], ["Si", 0.8333, 0.0, 0.4609], ["Si", 0.6667, 0.1667, 0.4609], ["Si", 0.8333, 0.5, 0.4609], ["Si", 0.0, 0.8333, 0.4609], ["Si", 0.0, 0.3333, 0.4609], ["C", 1.0, 0.5, 0.4464], ["C", 0.1667, 0.8333, 0.4464], ["C", 0.0, 0.0, 0.4464], ["C", 0.1667, 0.3333, 0.4464], ["C", 0.3333, 0.6667, 0.4464], ["C", 0.3333, 0.1667, 0.4464], ["C", 0.5, 0.5, 0.4464], ["C", 0.6667, 0.8333, 0.4464], ["C", 0.5, 1.0, 0.4464], ["C", 0.6667, 0.3333, 0.4464], ["C", 0.8333, 0.6667, 0.4464], ["C", 0.8333, 0.1667, 0.4464], ["Si", 1.0, 0.5, 0.4024], ["Si", 0.1667, 0.8333, 0.4024], ["Si", 0.0, 0.0, 0.4024], ["Si", 0.1667, 0.3333, 0.4024], ["Si", 0.3333, 0.6667, 0.4024], ["Si", 0.3333, 0.1667, 0.4024], ["Si", 0.5, 0.5, 0.4024], ["Si", 0.6667, 0.8333, 0.4024], ["Si", 0.5, 1.0, 0.4024], ["Si", 0.6667, 0.3333, 0.4024], ["Si", 0.8333, 0.6667, 0.4024], ["Si", 0.8333, 0.1667, 0.4024], ["C", 0.1667, 0.6667, 0.3878], ["C", 0.3333, 0.0, 0.3878], ["C", 0.1667, 0.1667, 0.3878], ["C", 0.3333, 0.5, 0.3878], ["C", 0.5, 0.8333, 0.3878], ["C", 0.5, 0.3333, 0.3878], ["C", 0.6667, 0.6667, 0.3878], ["C", 0.8333, 0.0, 0.3878], ["C", 0.6667, 0.1667, 0.3878], ["C", 0.8333, 0.5, 0.3878], ["C", 0.0, 0.8333, 0.3878], ["C", 0.0, 0.3333, 0.3878], ["H", 0.1667, 0.6667, 0.363], ["H", 0.3333, 0.0, 0.363], ["H", 0.1667, 0.1667, 0.363], ["H", 0.3333, 0.5, 0.363], ["H", 0.5, 0.8333, 0.363], ["H", 0.5, 0.3333, 0.363], ["H", 0.6667, 0.6667, 0.363], ["H", 0.8333, 0.0, 0.363], ["H", 0.6667, 0.1667, 0.363], ["H", 0.8333, 0.5, 0.363], ["H", 0.0, 0.8333, 0.363], ["H", 0.0, 0.3333, 0.363], ["Si", 0.9972, 0.4994, 0.0001], ["Si", 0.1656, 0.8326, 0.9987], ["Si", 0.997, 0.9992, 0.9996], ["Si", 0.1662, 0.3302, 0.0012], ["Si", 0.3273, 0.6611, 0.9993], ["Si", 0.3349, 0.1658, 0.001], ["Si", 0.4969, 0.499, 0.0008], ["Si", 0.6665, 0.834, 0.9999], ["Si", 0.4995, 0.0023, 0.9984], ["Si", 0.6696, 0.3323, 0.9984], ["Si", 0.8284, 0.6617, 0.9988], ["Si", 0.8326, 0.1655, 0.0013], ["C", 0.164, 0.6661, 0.0145], ["C", 0.3325, 0.9984, 0.0143], ["C", 0.1657, 0.1639, 0.0146], ["C", 0.3311, 0.4975, 0.0154], ["C", 0.4971, 0.832, 0.0124], ["C", 0.5028, 0.3334, 0.0137], ["C", 0.6657, 0.6668, 0.0143], ["C", 0.8323, 0.9988, 0.0151], ["C", 0.6661, 0.1666, 0.0145], ["C", 0.8317, 0.4984, 0.0141], ["C", 0.9965, 0.8313, 0.0129], ["C", 1.0, 0.3334, 0.0147], ["Si", 0.1662, 0.6667, 0.0581], ["Si", 0.3333, 0.9993, 0.0581], ["Si", 0.1663, 0.166, 0.0585], ["Si", 0.3328, 0.4996, 0.0587], ["Si", 0.4991, 0.833, 0.0575], ["Si", 0.5011, 0.3333, 0.0581], ["Si", 0.6668, 0.6671, 0.0582], ["Si", 0.8331, 0.9993, 0.0586], ["Si", 0.6662, 0.1669, 0.0582], ["Si", 0.8329, 0.4995, 0.0582], ["Si", 0.999, 0.8328, 0.0576], ["Si", 0.0002, 0.3337, 0.0585], ["C", 0.1667, 0.5, 0.073], ["C", 0.3333, 0.8333, 0.073], ["C", 0.1667, 1.0, 0.073], ["C", 0.3333, 0.3333, 0.073], ["C", 0.5, 0.6667, 0.073], ["C", 0.5, 0.1667, 0.073], ["C", 0.6667, 0.5, 0.073], ["C", 0.8333, 0.8333, 0.073], ["C", 0.6667, 1.0, 0.073], ["C", 0.8333, 0.3333, 0.073], ["C", 0.0, 0.6667, 0.073], ["C", 0.0, 0.1667, 0.073], ["Si", 0.1667, 0.5, 0.1169], ["Si", 0.3333, 0.8333, 0.1169], ["Si", 0.1667, 1.0, 0.1169], ["Si", 0.3333, 0.3333, 0.1169], ["Si", 0.5, 0.6667, 0.1169], ["Si", 0.5, 0.1667, 0.1169], ["Si", 0.6667, 0.5, 0.1169], ["Si", 0.8333, 0.8333, 0.1169], ["Si", 0.6667, 1.0, 0.1169], ["Si", 0.8333, 0.3333, 0.1169], ["Si", 0.0, 0.6667, 0.1169], ["Si", 0.0, 0.1667, 0.1169], ["C", 0.1667, 0.6667, 0.1316], ["C", 0.3333, 0.0, 0.1316], ["C", 0.1667, 0.1667, 0.1316], ["C", 0.3333, 0.5, 0.1316], ["C", 0.5, 0.8333, 0.1316], ["C", 0.5, 0.3333, 0.1316], ["C", 0.6667, 0.6667, 0.1316], ["C", 0.8333, 0.0, 0.1316], ["C", 0.6667, 0.1667, 0.1316], ["C", 0.8333, 0.5, 0.1316], ["C", 0.0, 0.8333, 0.1316], ["C", 0.0, 0.3333, 0.1316], ["Si", 0.1667, 0.6667, 0.1754], ["Si", 0.3333, 0.0, 0.1754], ["Si", 0.1667, 0.1667, 0.1754], ["Si", 0.3333, 0.5, 0.1754], ["Si", 0.5, 0.8333, 0.1754], ["Si", 0.5, 0.3333, 0.1754], ["Si", 0.6667, 0.6667, 0.1754], ["Si", 0.8333, 0.0, 0.1754], ["Si", 0.6667, 0.1667, 0.1754], ["Si", 0.8333, 0.5, 0.1754], ["Si", 0.0, 0.8333, 0.1754], ["Si", 0.0, 0.3333, 0.1754], ["C", 1.0, 0.5, 0.1899], ["C", 0.1667, 0.8333, 0.1899], ["C", 0.0, 0.0, 0.1899], ["C", 0.1667, 0.3333, 0.1899], ["C", 0.3333, 0.6667, 0.1899], ["C", 0.3333, 0.1667, 0.1899], ["C", 0.5, 0.5, 0.1899], ["C", 0.6667, 0.8333, 0.1899], ["C", 0.5, 1.0, 0.1899], ["C", 0.6667, 0.3333, 0.1899], ["C", 0.8333, 0.6667, 0.1899], ["C", 0.8333, 0.1667, 0.1899], ["Si", 1.0, 0.5, 0.2338], ["Si", 0.1667, 0.8333, 0.2338], ["Si", 0.0, 0.0, 0.2338], ["Si", 0.1667, 0.3333, 0.2338], ["Si", 0.3333, 0.6667, 0.2338], ["Si", 0.3333, 0.1667, 0.2338], ["Si", 0.5, 0.5, 0.2338], ["Si", 0.6667, 0.8333, 0.2338], ["Si", 0.5, 1.0, 0.2338], ["Si", 0.6667, 0.3333, 0.2338], ["Si", 0.8333, 0.6667, 0.2338], ["Si", 0.8333, 0.1667, 0.2338], ["C", 0.1667, 0.6667, 0.2485], ["C", 0.3333, 0.0, 0.2485], ["C", 0.1667, 0.1667, 0.2485], ["C", 0.3333, 0.5, 0.2485], ["C", 0.5, 0.8333, 0.2485], ["C", 0.5, 0.3333, 0.2485], ["C", 0.6667, 0.6667, 0.2485], ["C", 0.8333, 0.0, 0.2485], ["C", 0.6667, 0.1667, 0.2485], ["C", 0.8333, 0.5, 0.2485], ["C", 0.0, 0.8333, 0.2485], ["C", 0.0, 0.3333, 0.2485], ["H", 0.1667, 0.6667, 0.2733], ["H", 0.3333, 0.0, 0.2733], ["H", 0.1667, 0.1667, 0.2733], ["H", 0.3333, 0.5, 0.2733], ["H", 0.5, 0.8333, 0.2733], ["H", 0.5, 0.3333, 0.2733], ["H", 0.6667, 0.6667, 0.2733], ["H", 0.8333, 0.0, 0.2733], ["H", 0.6667, 0.1667, 0.2733], ["H", 0.8333, 0.5, 0.2733], ["H", 0.0, 0.8333, 0.2733], ["H", 0.0, 0.3333, 0.2733], ["O", 0.8335, 0.1809, 0.6746], ["O", 0.5094, 0.0243, 0.9609], ["Al", 0.7782, 0.1426, 0.7125], ["Zr", 0.5148, 0.3666, 0.8804], ["Al", 0.9208, 0.7484, 0.8151], ["O", 0.9795, 0.6648, 0.9116], ["Zr", 0.8208, 0.9624, 0.7608], ["O", 0.996, 0.0159, 0.9608], ["Zr", 0.1324, 0.5738, 0.8117], ["Al", 0.1522, 0.8127, 0.9221], ["Al", 0.7973, 0.286, 0.7741], ["Zr", 0.2053, 0.6594, 0.7084], ["O", 0.0167, 0.1523, 0.9045], ["O", 0.4535, 0.698, 0.7325], ["O", 0.1418, 0.4561, 0.9076], ["O", 0.1483, 0.4557, 0.7255], ["O", 0.552, 0.2138, 0.9], ["Al", 0.7202, 0.2322, 0.8773], ["O", 0.6531, 0.9958, 0.7331], ["O", 0.9106, 0.4266, 0.8004], ["O", 0.3665, 0.2498, 0.8384], ["O", 0.4933, 0.5063, 0.9633], ["O", 0.7811, 0.8355, 0.9061], ["O", 0.4419, 0.9522, 0.7847], ["Zr", 0.8502, 0.1063, 0.8312], ["O", 0.165, 0.3234, 0.6731], ["O", 0.7576, 0.5828, 0.7952], ["O", 0.236, 0.411, 0.8563], ["O", 0.005, 0.9886, 0.6745], ["O", 0.6384, 0.2967, 0.787], ["O", 0.8341, 0.4044, 0.8985], ["O", 0.6894, 0.3326, 0.9587], ["O", 0.4589, 0.4643, 0.7312], ["O", 0.4203, 0.1849, 0.7272], ["Al", 0.955, 0.5642, 0.8778], ["O", 0.8048, 0.3066, 0.7328], ["O", 0.9338, 0.1391, 0.7276], ["Al", 0.0797, 0.3122, 0.8804], ["O", 0.3057, 0.2478, 0.8959], ["O", 0.2221, 0.2487, 0.726], ["O", 0.8067, 0.6347, 0.9609], ["O", 0.736, 0.9045, 0.8459], ["O", 0.9709, 0.8635, 0.8513], ["O", 0.493, 0.4795, 0.6753], ["Al", 0.2428, 0.3129, 0.8221], ["O", 0.4977, 0.0213, 0.6747], ["Zr", 0.1855, 0.1514, 0.9342], ["Zr", 0.5618, 0.7269, 0.8214], ["O", 0.1655, 0.836, 0.9616], ["O", 0.9941, 0.4916, 0.9612], ["Zr", 0.2284, 0.8691, 0.7694], ["O", 0.6662, 0.5107, 0.9104], ["O", 0.3335, 0.1705, 0.963], ["O", 0.6448, 0.6374, 0.8505], ["O", 0.8987, 0.8843, 0.7917], ["O", 0.6234, 0.8519, 0.7814], ["O", 0.6807, 0.8408, 0.9611], ["Al", 0.7702, 0.452, 0.8196], ["O", 0.3312, 0.3125, 0.7804], ["O", 0.8055, 0.8167, 0.7267], ["Zr", 0.9943, 0.8465, 0.7054], ["O", 0.185, 0.8571, 0.6766], ["Zr", 0.605, 0.6643, 0.708], ["Al", 0.2719, 0.1551, 0.7545], ["O", 0.2864, 0.0619, 0.788], ["Zr", 0.4704, 0.1123, 0.8206], ["Al", 0.4972, 0.87, 0.7536], ["Zr", 0.8326, 0.4818, 0.7046], ["Al", 0.7932, 0.7966, 0.8675], ["Zr", 0.3052, 0.632, 0.8818], ["O", 0.0124, 0.5196, 0.6753], ["O", 0.3388, 0.1655, 0.6739], ["Al", 0.0896, 0.2765, 0.7095], ["O", 0.3417, 0.8788, 0.7266], ["O", 0.6413, 0.3322, 0.8473], ["Al", 0.3884, 0.3131, 0.7021], ["O", 0.8305, 0.1577, 0.9636], ["O", 0.0243, 0.6736, 0.7237], ["O", 0.1416, 0.9696, 0.7383], ["O", 0.9101, 0.2649, 0.8619], ["O", 0.1613, 0.3278, 0.9621], ["O", 0.2754, 0.7732, 0.9036], ["O", 0.0771, 0.7404, 0.8005], ["Zr", 0.1789, 0.0503, 0.8621], ["O", 0.0735, 0.1514, 0.835], ["O", 0.497, 0.571, 0.7884], ["Zr", 0.5809, 0.4503, 0.7693], ["Zr", 0.3086, 0.4926, 0.7589], ["O", 0.7092, 0.5321, 0.7307], ["Al", 0.6105, 0.1635, 0.9353], ["Zr", 0.8267, 0.0254, 0.9305], ["O", 0.3096, 0.9834, 0.8479], ["Zr", 0.6185, 0.6519, 0.9325], ["O", 0.3004, 0.6317, 0.9622], ["O", 0.2527, 0.6692, 0.7698], ["O", 0.1551, 0.9732, 0.9071], ["O", 0.1759, 0.4146, 0.7973], ["O", 0.6843, 0.3524, 0.6742], ["O", 0.8325, 0.1472, 0.786], ["Al", 0.1475, 0.48, 0.9473], ["O", 0.4689, 0.6151, 0.9012], ["O", 0.6506, 0.1083, 0.8409], ["O", 0.3699, 0.6931, 0.8346], ["O", 0.1045, 0.5779, 0.8573], ["Al", 0.8237, 0.5081, 0.9335], ["O", 0.324, 0.6671, 0.6735], ["O", 0.646, 0.8017, 0.674], ["Al", 0.3686, 0.029, 0.6987], ["O", 0.8791, 0.5961, 0.8447], ["O", 0.8403, 0.6658, 0.6757], ["O", 0.711, 0.1077, 0.9091]]}, "definitions": "The barrier for holes is the channel's valence edge less the insulator's, and that for electrons is the insulator's conduction edge less the channel's. By our own rule, the glass's valence edge passes over one filled level for every 20 anions, which in oxides usually puts it 0.2 to 0.7 eV under the highest, and with nitrogen can put it further. Its conduction edge passes over up to as many empty levels that are spread over fewer than ten atoms.", "run_times": ["r²SCAN and HSE06 on the channel's crystal (8 atoms): 8 s on 16 vCPUs (Intel Xeon).", "melt, quench and vibrations of the glass with PET-MAD, 6 runs (110 atoms): 1,083 to 4,447 s each on 4 vCPUs (AMD EPYC, Intel Xeon).", "r²SCAN relaxation of the glass in the DFT code, 6 runs (110 atoms): 102 to 348 s each on 16 vCPUs (AMD EPYC, Intel Xeon).", "levels of the glass in the DFT code, once with HSE06 and twice with dielectric-dependent PBE0, 6 runs (110 atoms): 188 to 1,112 s each on 16 vCPUs (AMD EPYC, Intel Xeon).", "melt and quench of the insulator on the channel with PET-MAD, 10 runs (279 atoms): 1,060 to 5,962 s each on 16 vCPUs (AMD EPYC, Intel Xeon).", "r²SCAN relaxation of the stack in the DFT code, 10 runs (375 atoms): 129 to 354 s each on 16 vCPUs (AMD EPYC, Intel Xeon)."]}